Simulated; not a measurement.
{"formula": "Pd3Au2Ga2", "space_group": "C2/m", "property": "relaxed structure and formation energy", "method": {"name": "r²SCAN", "program": "dft", "known_error": "On alloys and other crystals with few anions or none in our tests, it missed measured formation enthalpies by 0.05 eV per atom and volumes by 1.5% on average. Its competing phases and elements may have used any of our builds. Put on one zero, their energies agreed within 0.13 meV per atom in nine of ten, but about one magnetic run in fifty ended in another state."}, "notes": ["A learned potential took the relaxation's first steps, and DFT finished it. No distortion of lower symmetry was looked for, except any that an order of spins or orbitals brings, so the crystal may be unstable against one.", "The values with spin–orbit coupling rest on a further run, with no atom moved. All the others leave it out.", "The hull is built from a list of measured and predicted phases of these elements, in the same method. Most of those were relaxed by a learned potential and then loosely by DFT, which in a few left the potential's cell as it was.", "In our tests the cohesive energies of 22 transition metals missed by 0.4 eV per atom on average, and a compound carries its elements' errors in proportion.", "The states at the Fermi level are averaged over about 0.1 eV.", "A label such as Pd1 counts that element's sites, in the structure's order.", "The formation energy is relative to fcc Pd (ferromagnetic in r²SCAN, unlike the real metal; the moments lower that metal by about 10 meV per Pd atom), fcc Au and α-Ga.", "Our list of phases has no other structure of this formula, so none was compared."], "structure": {"cell": {"a": 8.247, "b": 3.997, "c": 7.258, "beta": 109.54}, "sites": [["Pd", "2a", 0, 0, 0], ["Pd", "4i", 0.2535, 0, 0.8214], ["Au", "4i", 0.1282, 0, 0.4068], ["Ga", "4i", 0.4346, 0, 0.2045]], "relaxed_in": "r²SCAN", "before_relaxation": {"source": "a calculated one from the Alexandria database", "space_group": "C2/m", "cell": {"a": 7.975, "b": 4.184, "c": 7.329, "beta": 108.82}, "sites": [["Pd", "2a", 0, 0, 0], ["Pd", "4i", 0.2616, 0, 0.8187], ["Au", "4i", 0.1306, 0, 0.404], ["Ga", "4i", 0.4207, 0, 0.2052]]}}, "values": {"formation_energy_eV_per_atom": -0.391, "energy_above_hull_meV_per_atom": 75, "cohesive_energy_eV_per_atom": 3.94, "band_gap_eV": 0.0, "states_at_fermi_level_per_eV_per_atom": 0.34, "unenhanced_sommerfeld_coefficient_mJ_per_K2_per_mol_of_atoms": 0.8, "density_g_per_cm3": 12.56, "volume_Å3_per_atom": 16.1, "magnetic_order": "none", "formation_energy_with_spin_orbit_eV_per_atom": -0.391, "band_gap_with_spin_orbit_eV": 0.0, "states_at_fermi_level_with_spin_orbit_per_eV_per_atom": 0.34, "dimensions_of_bonding": 3, "is_polar": false, "nearest_neighbours_Å": {"Pd–Ga": 2.5, "Au–Ga": 2.67}, "neighbours": {"Pd1": "4 Ga at 2.65 Å, 2 Au at 2.78 Å and 6 Pd (2 at 2.80 and 4 at 2.84 Å)", "Pd2": "4 Ga (2 at 2.50, 1 at 2.64 and 1 at 2.68 Å), 3 Pd (1 at 2.80 and 2 at 2.84 Å) and 4 Au (1 at 2.84, 2 at 2.96 and 1 at 3.03 Å)", "Au": "3 Ga (2 at 2.67 and 1 at 3.32 Å), 5 Pd at 2.78 to 3.03 Å and 3 Au (2 at 2.84 and 1 at 2.87 Å)", "Ga": "6 Pd at 2.50 to 2.68 Å and 3 Au (2 at 2.67 and 1 at 3.32 Å)"}, "shortest_distances_of_other_pairs_Å": {"Ga–Ga": 3.48}, "lowest_mixture_of_other_formulas": [{"formula": "Pd2Ga", "space_group": "Pnma", "share_of_atoms": 0.429, "formation_energy_eV_per_atom": -0.645, "structure_is_from": "the Materials Project"}, {"formula": "PdAuGa", "space_group": "P-62m", "share_of_atoms": 0.429, "formation_energy_eV_per_atom": -0.442, "structure_is_from": "Alexandria"}, {"formula": "Au", "share_of_atoms": 0.143}], "energy_above_that_mixture_meV_per_atom": 75}, "notes_on_the_results": {"notes": ["No lower state came from starting with parallel spins."]}, "run_times": {"relaxation_and_ground_state": ["The learned potential PET-MAD, first guess at the structure, which DFT may not use (7 atoms): 16 s on 4 vCPUs (AMD EPYC).", "r²SCAN single point, 5 runs (7 atoms): from 9 s (100 k-points, spin-polarised) to 37 s (288 k-points, spin-polarised, light settings) on 4 vCPUs (Intel Xeon), summing to 92 s.", "r²SCAN relaxation, 2 runs (7 atoms): 9 s (375 k-points, 7 steps) and 18 s (768 k-points, 6 steps) on 16 vCPUs.", "r²SCAN single point with band energies (7 atoms, 400 k-points, bands at 546 k-points): 11 s on 16 vCPUs (AMD EPYC).", "r²SCAN single point with density of states (7 atoms, 192 k-points, 1,536-point k-mesh for the density of states): 13 s on 16 vCPUs (Intel Xeon).", "r²SCAN+SOC single point with density of states (7 atoms, 192 k-points, 1,536-point k-mesh for the density of states): 39 s on 16 vCPUs (Intel Xeon).", "Together these used 31 vCPU-minutes."]}}